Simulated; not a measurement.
{"formula": "Hf3Fe8Ir", "space_group": "R3m", "property": "relaxed structure and formation energy", "method": {"name": "r²SCAN", "program": "dft", "known_error": "On magnetic metals in our tests, it missed measured formation enthalpies by 0.08 eV per atom and volumes by 2% on average. Its competing phases and elements may have used any of our builds. Put on one zero, their energies agreed within 0.13 meV per atom in nine of ten, but about one magnetic run in fifty ended in another state."}, "notes": ["A learned potential took the relaxation's first steps, and DFT finished it. No distortion of lower symmetry was looked for, except any that an order of spins or orbitals brings, so the crystal may be unstable against one.", "The values with spin–orbit coupling rest on a further run, with no atom moved and the spins started along c. All the others leave it out.", "The hull is built from a list of measured and predicted phases of these elements, in the same method. Most of those were relaxed by a learned potential and then loosely by DFT, which in a few left the potential's cell as it was.", "In our tests the cohesive energies of 22 transition metals missed by 0.4 eV per atom on average, and a compound carries its elements' errors in proportion.", "The states at the Fermi level are averaged over about 0.1 eV.", "A label such as Hf1 counts that element's sites, in the structure's order.", "The formation energy is relative to hcp Hf, ferromagnetic bcc Fe and fcc Ir.", "Our list of phases has no other structure of this formula, so none was compared.", "r²SCAN puts the magnetic metals Cr, Fe and Co too low in energy beside many of their compounds, so one that has been made can seem unstable, most of all where that element is among its competing phases. In our tests, the formation energies of CoSb, Co₂P, Zr₂Co, HfCo₂, FeGe, FeSi and Cr₃Si lay about 0.1 to 0.2 eV per atom above measured ones, but those of Pt's alloys with Cr or Fe (CrPt₃, FePt, FePt₃ and Fe₃Pt) lay about as far below.", "The magnetic orders were compared without spin–orbit coupling, which is strong on Ir, and can change which is lowest.", "r²SCAN can give a metal moments that are too large, or that the real one lacks, and can choose the wrong order."], "structure": {"cell": {"a": 4.913, "c": 24.088}, "sites": [["Hf", "3a", 0, 0, 0], ["Hf", "3a", 0, 0, 0.1282], ["Hf", "3a", 0, 0, 0.5093], ["Fe", "3a", 0, 0, 0.3164], ["Fe", "3a", 0, 0, 0.8164], ["Fe", "9b", 0.1666, 0.8334, 0.3994], ["Fe", "9b", 0.1673, 0.8327, 0.9003], ["Ir", "3a", 0, 0, 0.6304]], "relaxed_in": "r²SCAN", "before_relaxation": {"source": "a calculated one, made by putting other elements into a structure from the Materials Project or the Crystallography Open Database and relaxing it with the learned potential PET-OMat", "space_group": "R3m", "cell": {"a": 4.859, "c": 23.794}, "sites": [["Hf", "3a", 0, 0, 0], ["Hf", "3a", 0, 0, 0.1293], ["Hf", "3a", 0, 0, 0.5113], ["Fe", "3a", 0, 0, 0.317], ["Fe", "3a", 0, 0, 0.8171], ["Fe", "9b", 0.1663, 0.8337, 0.4003], ["Fe", "9b", 0.1674, 0.8326, 0.9009], ["Ir", "3a", 0, 0, 0.6322]]}}, "values": {"formation_energy_eV_per_atom": -0.257, "energy_above_hull_meV_per_atom": 50, "cohesive_energy_eV_per_atom": 5.55, "band_gap_eV": 0.0, "states_at_fermi_level_per_eV_per_atom": 0.65, "unenhanced_sommerfeld_coefficient_mJ_per_K2_per_mol_of_atoms": 1.54, "density_g_per_cm3": 11.62, "volume_Å3_per_atom": 13.98, "magnetic_order": "ferrimagnetic", "kind_of_order_is_decided_in_this_method": true, "net_moment_μB_per_formula_unit": 18.07, "formation_energy_with_spin_orbit_eV_per_atom": -0.262, "band_gap_with_spin_orbit_eV": 0.0, "states_at_fermi_level_with_spin_orbit_per_eV_per_atom": 0.65, "dimensions_of_bonding": 3, "is_polar": true, "nearest_neighbours_Å": {"Fe–Fe": 2.44, "Hf–Fe": 2.79, "Fe–Ir": 2.84}, "neighbours": {"Hf1": "12 Fe (3 at 2.79, 3 at 2.87 and 6 at 2.93 Å), 3 Ir at 2.97 Å and 1 Hf at 3.09 Å", "Hf2": "12 Fe (9 at 2.88 and 3 at 2.91 Å) and 4 Hf (3 at 3.06 and 1 at 3.09 Å)", "Hf3": "12 Fe (6 at 2.82, 3 at 2.91 and 3 at 3.00 Å), 1 Ir at 2.92 Å and 3 Hf at 3.06 Å", "Fe1": "6 Fe (3 at 2.44 and 3 at 2.45 Å), 3 Hf at 2.87 Å and 3 Ir at 2.87 Å [icosahedron]", "Fe2": "6 Fe at 2.47 Å and 6 Hf (3 at 2.88 and 3 at 2.91 Å) [icosahedron]", "Fe3": "6 Fe (3 at 2.45, 2 at 2.46 and 1 at 2.47 Å), 1 Ir at 2.84 Å and 5 Hf (2 at 2.88, 2 at 2.93 and 1 at 3.00 Å) [icosahedron]", "Fe4": "6 Fe (1 at 2.44, 2 at 2.45 and 3 at 2.47 Å), 4 Hf (1 at 2.79, 2 at 2.82 and 1 at 2.91 Å) and 2 Ir at 2.89 Å [icosahedron]", "Ir": "12 Fe (3 at 2.84, 3 at 2.87 and 6 at 2.89 Å) and 4 Hf (1 at 2.92 and 3 at 2.97 Å)"}, "lowest_mixture_of_other_formulas": [{"formula": "HfFe5", "space_group": "F-43m", "share_of_atoms": 0.667, "formation_energy_eV_per_atom": -0.133, "structure_is_by_analogy": true}, {"formula": "HfFe2", "space_group": "Fd-3m", "share_of_atoms": 0.167, "formation_energy_eV_per_atom": -0.256, "structure_is_from": "the Materials Project"}, {"formula": "HfIr", "space_group": "Cmcm", "share_of_atoms": 0.167, "formation_energy_eV_per_atom": -1.053, "structure_is_by_analogy": true}], "energy_above_that_mixture_meV_per_atom": 50}, "run_times": {"relaxation_and_ground_state": ["r²SCAN single point (12 atoms, 64 k-points, spin-polarised): 65 s on 4 vCPUs (Intel Xeon).", "r²SCAN relaxation, 5 runs (spin-polarised): from 34 s (12 atoms, 256 k-points, 6 steps) to 1.7 min (12 atoms, 500 k-points, 5 steps) on 16 vCPUs (Intel Xeon), summing to 5.5 min.", "r²SCAN single point, 10 runs (12 atoms, 256 k-points, light settings): from 22 s to 1.7 min (spin-polarised) on 4 vCPUs (Intel Xeon), summing to 9.3 min.", "r²SCAN single point, 13 runs (spin-polarised): from 19 s (12 atoms, 256 k-points, light settings) to 1.7 min (24 atoms, 128 k-points, light settings) on 16 vCPUs, summing to 9.3 min.", "r²SCAN single point with band energies (12 atoms, 500 k-points, bands at 150 k-points, spin-polarised): 68 s on 16 vCPUs (Intel Xeon).", "r²SCAN single point with density of states (12 atoms, 108 k-points, 864-point k-mesh for the density of states, spin-polarised): 30 s on 16 vCPUs (Intel Xeon).", "r²SCAN+SOC single point with density of states (12 atoms, 108 k-points, 864-point k-mesh for the density of states): 34 s on 16 vCPUs (AMD EPYC).", "Together these used 5.2 vCPU-hours."]}}